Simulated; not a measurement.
{"formula": "CaMgIn4S8", "space_group": "R3m", "property": "band gap", "method": {"name": "HSE06, without phonons or spin–orbit coupling, but for the values that name the coupling", "program": "dft", "known_error": "In our tests on 150 semiconductors to which it gave 1 to 4 eV, HSE06 missed the measured gap by 0.3 eV on average, and was up to about 1 eV too narrow in ionic ones."}, "structure": {"cell": {"a": 7.781, "c": 18.93}, "sites": [["Ca", "3a", 0, 0, 0], ["Mg", "3a", 0, 0, 0.3747], ["In", "3a", 0, 0, 0.7592], ["In", "9b", 0.1617, 0.8383, 0.2141], ["S", "3a", 0, 0, 0.1391], ["S", "3a", 0, 0, 0.623], ["S", "9b", 0.1537, 0.8463, 0.4651], ["S", "9b", 0.1844, 0.8156, 0.9586]], "relaxed_in": "r²SCAN", "starting_structure": "a calculated one from the Alexandria database"}, "values": {"band_gap_eV": 1.52, "gap_type": "direct", "valence_top_at": "Γ", "conduction_bottom_at": "Γ", "least_direct_gap_eV": 1.52, "band_gap_with_spin_orbit_eV": 1.52}, "ground_state": {"method": "r²SCAN", "program": "dft", "energy_above_hull_meV_per_atom": 55, "band_gap_eV": 1.09, "magnetic_order": "none"}, "notes_on_the_results": {"notes": ["Spin–orbit coupling doesn't change the gap in r²SCAN on this structure, and so is taken not to change HSE06's."]}, "run_times": {"this_property": ["HSE06 single point with band energies (14 atoms, 4×4×4 k-mesh, bands at 2 k-points): 51 s on 16 vCPUs (AMD EPYC).", "r²SCAN+SOC single point with band energies (14 atoms, 3×3×3 k-mesh, with a search for the band edges over many further k-points): 45 s on 16 vCPUs (AMD EPYC).", "Together these used 26 vCPU-minutes.", "Of these, the runs added for a study of the band edges with spin–orbit coupling (methods run: r²SCAN+SOC) used 12 vCPU-minutes.", "A calculation may also rest on runs that weren't added for it."]}}